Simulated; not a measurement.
{"formula": "La2Zn2O5", "space_group": "Pnma", "property": "elastic stiffness", "method": {"name": "r²SCAN, from the stresses under strains of about 1% with the atoms relaxed, at 0 K", "program": "dft", "known_error": "In our tests of r²SCAN on semiconductors and insulators without moments, the bulk modulus was typically 6% from the measured one (167 crystals), and the shear modulus 4%, mostly too high (57)."}, "notes": ["The constants are the independent ones, in Voigt's notation, with x along a and y in the plane of a and b.", "The first three moduli are a polycrystal's, as Hill's means of Reuss's and Voigt's bounds, and they give the sound speeds and the Debye temperature. The hydrostatic bulk modulus is a single crystal's, in the limit of zero pressure. The minimum conductivity is Cahill's estimate of what vibrations alone would carry in the same solid fully disordered, at high temperature, and isn't the crystal's.", "An elastically stable crystal can still have unstable vibrations.", "The remaining notes are on the crystal's structure and ground state.", "The gap of an oxide of Zn, Cd, In or tetravalent Sn in r²SCAN is often half the real one."], "values": {"bulk_modulus_GPa": 124, "shear_modulus_GPa": 43.2, "young_modulus_GPa": 116, "poisson_ratio": 0.34, "elastically_stable": true, "elastic_constants_GPa": {"C11": 153, "C12": 94.2, "C13": 95.5, "C22": 193, "C23": 110, "C33": 180, "C44": 46.6, "C55": 49.6, "C66": 46.8}, "density_g_per_cm3": 6.49, "hydrostatic_bulk_modulus_GPa": 123, "bulk_modulus_bounds_GPa": [123, 125], "shear_modulus_bounds_GPa": [42.8, 43.7], "universal_anisotropy_index": 0.12, "bulk_over_shear_modulus": 2.87, "young_moduli_along_x_y_z_GPa": [91.7, 113, 101], "linear_compressibilities_along_x_y_z_per_TPa": [3.92, 1.96, 2.27], "longitudinal_sound_speed_km_per_s": 5.29, "transverse_sound_speed_km_per_s": 2.58, "mean_sound_speed_km_per_s": 2.9, "debye_temperature_K": 359, "minimum_lattice_thermal_conductivity_W_per_m_K": 1.0}, "structure": {"cell": {"a": 5.545, "b": 15.868, "c": 5.682}, "sites": [["La", "8d", 0.0288, 0.1133, 0.4882], ["Zn", "4a", 0, 0, 0], ["Zn", "4c", 0.0439, 0.25, 0.9487], ["O", "4c", 0.399, 0.25, 0.8775], ["O", "8d", 0.0353, 0.6415, 0.9189], ["O", "8d", 0.2143, 0.5174, 0.2878]], "relaxed_in": "r²SCAN", "starting_structure": "a calculated one from the Alexandria database"}, "ground_state": {"method": "r²SCAN", "program": "dft", "energy_above_hull_meV_per_atom": 52, "magnetic_order": "none"}, "run_times": {"this_property": ["r²SCAN relaxation in a fixed cell for the elastic constants, 6 runs (36 atoms, 36 k-points): from 49 s (3 steps) to 9.6 min (5 steps) on 4 vCPUs, summing to 22 min.", "r²SCAN relaxation in a fixed cell for the elastic constants (36 atoms, 36 k-points, 6 steps): 29 s on 16 vCPUs (AMD EPYC).", "Together these used 95 vCPU-minutes."]}}